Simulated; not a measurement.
{"formula": "Ho2Pd2In", "space_group": "P4/mbm", "property": "surface energy and work function", "of": {"face": "(1 1 0)", "terminations": ["half a plane of Ho, with 2 In at 0.83 Å beneath it as cut", "half a plane of Ho, with Pd at 0.50 Å beneath it as cut"]}, "method": {"name": "r²SCAN on a slab", "program": "our DFT code", "known_error": "In our r²SCAN tests, work functions were 0.2 eV too low on average and up to 0.7 (37 faces of 16 crystals), and five elements' mean surface energies within 21% of measurement; compounds' are untested."}, "notes": ["The surface stress is rough: in our test on one face of a metal, it went from 0.8 to 1.9 N/m with the mesh and the thickness.", "The cut leaves half of one plane on each side, and a face that ends in a whole plane can have very different values.", "The slab's two sides differ, so its energy and stress are their means, and any pair of numbers is in the order of the terminations.", "The slab is bare and stoichiometric. A learned potential (PET-OMat) chose its cut and starting positions, from which r²SCAN relaxed it, with its middle held. A reconstruction may have been missed, and no other thickness was tried.", "The remaining notes are on the crystal's structure and ground state.", "Ho is calculated as trivalent, with its 4f electrons held in the core, so their moment and levels are left out. Its PAW file is pslibrary's, regenerated with an added f projector that was set by agreement with VASP."], "caution": "The crystal's structure or ground state is in some doubt; see the notes after the results.", "structure": {"cell": {"a": 7.675, "c": 3.642}, "sites": [["Ho", "4g", 0.1736, 0.6736, 0], ["Pd", "4h", 0.372, 0.872, 0.5], ["In", "2b", 0, 0, 0.5]], "relaxed_in": "r²SCAN", "starting_structure": "a calculated one from the Materials Project", "slab": {"atoms": 60, "thickness_A": 16.3, "surface_cell": {"a": 3.64, "b": 21.71, "gamma": 90.0}}}, "values": {"mean_surface_energy_J_per_m2": 1.37, "work_function_eV": [3.85, 3.55], "mean_tensile_surface_stress_averaged_over_directions_N_per_m": 1.1, "outer_atoms_move_out_from_slab_middle_A": [{"Ho": -0.19}, {"Ho": -0.27}]}, "ground_state": {"method": "r²SCAN", "program": "our DFT code", "energy_above_hull_meV_per_atom": 0, "magnetic_order_without_4f_moments": "none"}, "notes_on_the_results": {"notes": ["The cut breaks 15.2 Ho–In (3.37 Å), 12.6 Ho–Pd (2.82 to 2.97 Å) and 10.1 Pd–In (3.02 Å) bonds per nm², for the two new faces together.", "Another cut of this face gives 1.35 J/m², as the mean of its two sides.", "Another cut of this face gives 1.4 J/m².", "The remaining notes are on the crystal's structure and ground state.", "Learned potentials relaxed some other structures of this formula and put them higher, and DFT didn't calculate them, so one may still be lower."]}, "run_times": {"this_property": ["The learned potential PET-OMat, first guess at the structure, which DFT may not use (10 atoms): 7 s on 4 vCPUs (Intel Xeon).", "The learned potential PET-OMat, screening and relaxations of candidate slabs, 3 runs (at most 112 atoms): from 27 s (1 face) to 4.1 min (10 faces) on 16 vCPUs (AMD EPYC), summing to 5.2 min.", "Our DFT code, r²SCAN relaxation in a fixed cell, 5 runs (cell with vacuum): from 59 s (20 atoms, 50 k-points, 4 steps) to 6.1 min (60 atoms, 20 k-points, 5 steps) on 16 vCPUs, summing to 12 min.", "Our DFT code, r²SCAN relaxation in a fixed cell (40 atoms, 30 k-points, cell with vacuum, 4 steps): 6 s on one H100 GPU.", "Our DFT code, r²SCAN single point, 2 runs: 75 s (10 atoms, 1,200 k-points) and 4.1 min (40 atoms, 48 k-points, cell with vacuum) on 4 vCPUs (AMD EPYC).", "Our DFT code, r²SCAN single point, 7 runs: from 27 s (10 atoms, 1,080 k-points) to 7.4 min (60 atoms, 45 k-points, cell with vacuum) on 16 vCPUs (Intel Xeon), summing to 15 min.", "Our DFT code, r²SCAN single point, 2 runs: 4 s (20 atoms, 540 k-points) and 6 s (40 atoms, 60 k-points, cell with vacuum) on one H100 GPU.", "Together these used 8.9 vCPU-hours and 15 s of an H100.", "These runs were for 6 cuts of its faces together."]}}